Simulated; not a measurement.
{"formula": "NiRu2Ga3", "space_group": "P4/mmm", "property": "optical response and colour of a metal", "method": {"name": "r²SCAN", "program": "dft", "known_error": "In our tests on 21 metals, its reflectance near 633 nm missed the measured one by 4 percentage points in the median, but by 19 to 28 in copper, TiN and AuAl₂, and in an earlier test by 38 in VN."}, "notes": ["The spectrum is that of independent particles, without local fields or spin–orbit coupling. The free electrons' damping isn't calculated, but taken as 0.1 eV. The transitions between bands are smeared by 0.1 eV, and their lifetimes, which would smooth peaks and dips, are left out.", "A reflectance is a flat surface's at normal incidence, and the colour is that of its mirror reflection in daylight. They and ε are means over polarisations. The film is free-standing and has that mean ε, and the sunlight is AM1.5G. The sphere is far smaller than the wavelength, and a value for a range is a mean over photon energy. The dip is the lowest clear local minimum from 390 to 750 nm, and its place is only rough.", "The lowest plasmon is taken as the first energy at which ε₁ rises through zero with an ε₂ under 2, or under 5 if that zero is sharp. The strongest peak of energy loss can lie far higher. Over 8 eV ε₁ often grazes zero, so the plasmon can be many eV wide, and another zero could have counted. Its energy hasn't been tested against measurement."], "values": {"unscreened_plasma_energy_of_free_electrons_eV": 5.28, "least_unscreened_plasma_energy_over_polarisations_eV": 3.85, "polarisation_of_plasmon_and_onset": "across c", "lowest_plasmon_eV": 20.27, "interband_onset_eV": null, "reflectance_percent": {"450 nm": 43, "550 nm": 46, "633 nm": 43, "650 nm": 42}, "permittivity_at_633_nm": {"ε1": 4.0, "ε2": 13}, "dip_in_reflectance": {"wavelength_nm": 660, "reflectance_percent": 42}, "interband_ε2": {"0.5 eV": 60, "0.75 eV": 46, "1 eV": 17, "1.25 eV": 12, "1.5 eV": 10, "2 eV": 14, "3 eV": 9.4, "5 eV": 7.5}, "colour_CIELAB": {"L*": 73, "a*": -3, "b*": 3, "C*": 4}, "sunlight_absorbed_by_an_opaque_piece_percent": 44, "daylight_through_a_10_nm_film_percent": 31, "width_of_hyperbolic_range_eV": 0.0, "absorption_of_a_small_sphere_in_water_um2_per_um3": {"400 to 700 nm": 18, "700 to 1350 nm": 8.9}, "mean_interband_ε2_from_800_to_2500_nm": 26}, "structure": {"cell": {"a": 3.002, "c": 8.669}, "sites": [["Ni", "1a", 0, 0, 0], ["Ru", "2g", 0, 0, 0.3245], ["Ga", "1d", 0.5, 0.5, 0.5], ["Ga", "2h", 0.5, 0.5, 0.1618]], "relaxed_in": "r²SCAN", "starting_structure": "a calculated one from the Alexandria database"}, "ground_state": {"method": "r²SCAN", "program": "dft", "energy_above_hull_meV_per_atom": 44, "magnetic_order": "none"}, "notes_on_the_results": {"notes": ["The free electrons' plasma energy is 5.28 eV (5.9 across c and 3.8 along c). The plasmon is given for light polarised across c, where the crystal conducts best. That polarisation's ε₁ first rises through zero at 1.76 eV, but with an ε₂ of 11 that is too damped to count as a plasmon. The lowest zero that is sharp, or has little loss, is the plasmon at 20.27 eV.", "Up to 8 eV, the mean ε₂ of the transitions between bands has local peaks of 15 at 2.2 eV and 13 at 6.8 eV. For light polarised across c, the ε₂ of the transitions between bands is already over 1 at 0.3 eV, the lowest energy that is looked at, so no onset is given. A clear window, in which it stays under 1 just above the plasmon, is looked for only where the plasmon lies under 5 eV.", "Between 0.5 and 5 eV, a small sphere of it in water absorbs with its most prominent peak at 4.84 eV, where its cross-section for each volume is 45 μm² per μm³ and ε is 1.5 + 7.9i for the polarisation that absorbs most. The sphere's plasmon needs ε₁ near −3.5 and a small ε₂.", "From 6.93 eV to 7.14 eV, ε₁ is negative for one polarisation and positive for another, and that is the widest of several such stretches. But to count as hyperbolic it has to be larger in size than ε₂ in both, and no such range is 0.05 eV wide. Within that stretch it comes nearest at 7.09 eV, where ε is −0.31 + 11i across c and 0.37 + 12i along c.", "The remaining notes are on the crystal's structure and ground state.", "The crystal lies 44 meV per atom above another structure of this formula, one built by analogy with a form of LiRu₂Ga₃, in space group Cmmm."]}, "run_times": {"this_property": ["r²SCAN single point with independent-particle optics (6 atoms, 726 k-points, 363-point k-mesh for the optics, 87 bands, k·p interpolation between the k-points): 49 s on 4 vCPUs (AMD EPYC)."]}}